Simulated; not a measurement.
{"formula": "YNiSb", "space_group": "F-43m", "property": "relaxed structure and ground state", "method": {"name": "r²SCAN", "program": "dft", "spin_orbit_shift_from": {"band gap": "r²SCAN+SOC", "formation energy": "r²SCAN+SOC"}, "in_general": "The crystal is relaxed with density functional theory in a plane-wave PAW code, using r²SCAN, a meta-GGA functional, with spin. DFT starts from a learned potential's guess (PET-MAD or PET-OMat) where that lies near the starting structure, and from the starting structure too where the guess goes far. A few collinear magnetic orders are tried wherever a moment survives, and the relaxation keeps the starting symmetry unless such an order lowers it. All this is at 0 K, for perfectly ordered crystals, without zero-point energy, spin–orbit coupling, a Hubbard U or long-range dispersion forces."}, "values": {"volume_Å3_per_atom": 21.14, "density_g_per_cm3": 7.05, "formation_energy_eV_per_atom": -0.99, "cohesive_energy_eV_per_atom": 4.76, "band_gap_eV": 0.4, "least_direct_gap_eV": 1.3, "formation_energy_with_spin_orbit_eV_per_atom": -0.988, "band_gap_with_spin_orbit_eV": 0.36, "magnetic_order": "none"}, "structure": {"cell": {"a": 6.33}, "sites": [["Y", "4a", 0, 0, 0], ["Ni", "4c", 0.25, 0.25, 0.25], ["Sb", "4b", 0.5, 0.5, 0.5]], "relaxed_in": "r²SCAN", "starting_structure": "a measured one from the Crystallography Open Database", "before_relaxation": {"space_group": "F-43m", "cell": {"a": 6.312}, "sites": [["Y", "4a", 0, 0, 0], ["Ni", "4c", 0.25, 0.25, 0.25], ["Sb", "4b", 0.5, 0.5, 0.5]]}}, "measured": ["Measured at an unlisted temperature: a = 6.312 Å (Proc. Rare Earth Res. Conf., 11th 2, 642, 1974; COD 1523479). The relaxed volume is 0.9% larger."], "notes_on_the_results": {"notes": ["Relaxed YNiSb: space group F-43m, 3 atoms in the primitive cell, 21.14 Å³ per atom, 7.05 g/cm³", "Neighbours: Y has 4 Ni at 2.74 Å and 6 Sb at 3.17 Å. Ni has 4 Sb at 2.74 Å and 4 Y at 2.74 Å. Sb has 4 Ni at 2.74 Å and 6 Y at 3.17 Å.", "Formation energy: −0.990 eV per atom, from hcp Y (space group P6_3/mmc, ferromagnetic in r²SCAN, unlike the real metal; the moments lower it by about 40 meV per atom), ferromagnetic fcc Ni (space group Fm-3m) and rhombohedral Sb (space group R-3m).", "Magnetism: no moments survive from a start with parallel spins.", "Band gap (r²SCAN): 0.40 eV, indirect, from Γ to X. The least direct gap is 1.30 eV, at a point near k = (0.13, 0.04, 0.01). Here k is in the reciprocal axes of the conventional cell.", "Band gap in r²SCAN, with spin–orbit coupling: 0.36 eV, against 0.40 eV without it. With it the least direct gap is 1.16 eV.", "In r²SCAN the coupling raises the formation energy by 0.002 eV per atom, to −0.988."]}, "run_times": {"this_calculation": ["r²SCAN single point, 4 runs (3 atoms): from 2 s (6×6×6 k-mesh) to 5 s (5×5×5 k-mesh, spin-polarised) on 4 vCPUs (Intel Xeon), summing to 13 s.", "r²SCAN relaxation (3 atoms, 7×7×7 k-mesh, 4 steps): 9 s on 4 vCPUs (Intel Xeon).", "r²SCAN single point with band energies, 3 runs (3 atoms, 7×7×7 k-mesh): from 3 s (bands at 11 k-points) to 5 s (bands at 73 k-points) on 4 vCPUs (Intel Xeon), summing to 11 s.", "r²SCAN+SOC single point with band energies (3 atoms, 6×6×6 k-mesh, bands at 10 k-points): 13 s on 4 vCPUs (Intel Xeon).", "Together these used 3.1 vCPU-minutes."]}}